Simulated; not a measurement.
{"formula": "CaGa2O(BO3)2", "space_group": "R32", "property": "infrared spectrum", "method": {"name": "r²SCAN, from the harmonic vibrations at Γ and the Born charges", "program": "dft", "known_error": "In our tests of r²SCAN on 200 measured infrared and Raman lines of 41 crystals, half of the frequencies were within 1.6% and nine in ten within 7%, soft ones worst, but no intensity was compared with a measurement."}, "notes": ["By symmetry, the optical modes are 5A1, seen in Raman spectra alone; 6A2, seen in infrared spectra alone; and 11E, seen in both Raman and infrared spectra.", "Only a few kinds of bond are examined in naming a mode's motion, so it may also stretch others.", "The lines are at their harmonic, transverse frequencies, and a negative one is imaginary. Stability away from Γ wasn't calculated. Intensities are areas, averaged over directions and for a mole of the formula as it's written. A relative one has the largest as 100, and is null where symmetry forbids the line. Brackets give the direction of the field that is absorbed. Only the main shares of the kinetic energy are given.", "The remaining notes are on the crystal's structure and ground state.", "The gap in r²SCAN is typically 20 to 30% too narrow, by our tests."], "values": {"infrared_active_lines": 17, "strongest_line_cm-1": null, "as_calculated_for_the_unstable_structure": {"strongest_line_cm-1": 1258, "its_intensity_km_per_mol": 4850, "total_intensity_km_per_mol": 8720, "highest_polar_longitudinal_frequency_cm-1": 1386, "lines": [{"frequency_cm-1": -57, "symmetry": "E (⊥ c)", "relative_intensity": 0, "raman_active": true, "kinetic_energy": "O 89%"}, {"frequency_cm-1": 84, "symmetry": "E (⊥ c)", "relative_intensity": 0, "raman_active": true, "kinetic_energy": "O 56%, Ga 38%"}, {"frequency_cm-1": 182, "symmetry": "E (⊥ c)", "relative_intensity": 0, "raman_active": true, "kinetic_energy": "O 41%, Ca 38%, Ga 21%"}, {"frequency_cm-1": 207, "symmetry": "A2 (∥ c)", "relative_intensity": 4, "raman_active": false, "kinetic_energy": "O 68%, Ga 25%"}, {"frequency_cm-1": 208, "symmetry": "E (⊥ c)", "relative_intensity": 10, "raman_active": true, "kinetic_energy": "O 77%"}, {"frequency_cm-1": 231, "symmetry": "A1", "relative_intensity": null, "raman_active": true, "kinetic_energy": "O 81%", "motion": "shifts BO₃ groups"}, {"frequency_cm-1": 252, "symmetry": "E (⊥ c)", "relative_intensity": 0, "raman_active": true, "kinetic_energy": "O 41%, Ca 31%, Ga 28%"}, {"frequency_cm-1": 274, "symmetry": "A2 (∥ c)", "relative_intensity": 2, "raman_active": false, "kinetic_energy": "Ca 81%"}, {"frequency_cm-1": 342, "symmetry": "A1", "relative_intensity": null, "raman_active": true, "kinetic_energy": "Ga 67%, O 32%"}, {"frequency_cm-1": 394, "symmetry": "E (⊥ c)", "relative_intensity": 9, "raman_active": true, "kinetic_energy": "O 63%, Ga 27%"}, {"frequency_cm-1": 407, "symmetry": "E (⊥ c)", "relative_intensity": 12, "raman_active": true, "kinetic_energy": "O 67%, Ga 20%"}, {"frequency_cm-1": 442, "symmetry": "A2 (∥ c)", "relative_intensity": 5, "raman_active": false, "kinetic_energy": "O 74%", "motion": "turns BO₃ groups"}, {"frequency_cm-1": 486, "symmetry": "A1", "relative_intensity": null, "raman_active": true, "kinetic_energy": "O 53%, Ga 26%, B 21%"}, {"frequency_cm-1": 692, "symmetry": "E (⊥ c)", "relative_intensity": 2, "raman_active": true, "kinetic_energy": "O 89%", "motion": "bends BO₃ groups"}, {"frequency_cm-1": 692, "symmetry": "E (⊥ c)", "relative_intensity": 4, "raman_active": true, "kinetic_energy": "O 89%", "motion": "bends BO₃ groups"}, {"frequency_cm-1": 727, "symmetry": "A2 (∥ c)", "relative_intensity": 8, "raman_active": false, "kinetic_energy": "B 74%, O 26%", "motion": "bends BO₃ groups"}, {"frequency_cm-1": 752, "symmetry": "A1", "relative_intensity": null, "raman_active": true, "kinetic_energy": "B 64%, O 34%", "motion": "bends BO₃ groups"}, {"frequency_cm-1": 986, "symmetry": "A2 (∥ c)", "relative_intensity": 2, "raman_active": false, "kinetic_energy": "O 98%", "motion": "stretches B–O symmetrically"}, {"frequency_cm-1": 989, "symmetry": "A1", "relative_intensity": null, "raman_active": true, "kinetic_energy": "O 99%", "motion": "stretches B–O symmetrically"}, {"frequency_cm-1": 1010, "symmetry": "A2 (∥ c)", "relative_intensity": 9, "raman_active": false, "kinetic_energy": "O 94%", "motion": "stretches Ga–O"}, {"frequency_cm-1": 1258, "symmetry": "E (⊥ c)", "relative_intensity": 100, "raman_active": true, "kinetic_energy": "B 73%, O 27%", "motion": "stretches B–O antisymmetrically"}, {"frequency_cm-1": 1270, "symmetry": "E (⊥ c)", "relative_intensity": 11, "raman_active": true, "kinetic_energy": "B 74%, O 26%", "motion": "stretches B–O antisymmetrically"}]}}, "structure": {"cell": {"a": 4.85, "c": 24.282}, "sites": [["Ca", "3a", 0, 0, 0], ["Ga", "6c", 0, 0, 0.4282], ["B", "6c", 0, 0, 0.2688], ["O", "3b", 0, 0, 0.5], ["O", "18f", 0.0198, 0.2923, 0.2708]], "relaxed_in": "r²SCAN", "starting_structure": "a calculated one, made by putting other elements into a structure from the Materials Project or the Crystallography Open Database and relaxing it with the learned potential PET-OMat"}, "ground_state": {"method": "r²SCAN", "program": "dft", "energy_above_hull_meV_per_atom": 47, "magnetic_order": "none"}, "notes_on_the_results": {"notes": ["No line or strength counts as a value, since the structure is unstable.", "The Born charges, as means over directions and each element's atoms, are 2.39 for Ca, 2.82 for Ga, 2.08 for B and −1.74 for O. A line's dipole needn't follow from the mean Born charges, since their principal values run from 0.51 to 2.86 for B and from −2.93 to −0.97 for O.", "An imaginary frequency means that in r²SCAN the crystal would distort along that vibration. Moving the atoms along the vibration at 57i cm⁻¹ would lower the space group to C2, or further, depending on how its components are combined."]}, "run_times": {"this_property": ["r²SCAN DFPT Γ-point phonons, permittivity and Born charges with their ground state (12 atoms, 64 k-points, further k-points of its own for the field's response): 30 s on 16 vCPUs (Intel Xeon)."]}}